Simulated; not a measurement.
{"step": "Al(CH3)3* → Al(CH3)2* + CH3*", "covered_by": "F*, 12 in the cell, or 11.9 a nm²", "face": "RhAl(110)", "about": "Part of a network of reactions for the thermal atomic layer deposition of RhAl on itself. The slab was cut from the crystal at rev-vdW-DF2's lattice (a = 2.990 Å), and is 6.4 Å thick, with its lowest 50% of atoms held and Al and Rh outermost. In rev-vdW-DF2 it had the lowest surface energy of 8 endings of 5 low-index faces that aren't polar, each in its smallest cell, at chemical potentials midway between those of the film's equilibria with its two neighbouring solids. In rev-vdW-DF2's tests of this slab with Cl, CO and an adatom, a finer k-mesh than the energies' moved an energy of adsorption by up to 0.04 eV (2.3%), a wider cell (where the site was the same) by 0.009 eV (0.5%), and more held layers by 0.06 eV (3.7%), where the percentages are of those energies' mean size.", "method": "Plane-wave PAW DFT in our DFT code. rev-vdW-DF2 made the structures and vibrations, from starts that learned potentials proposed, and r²SCAN+rVV10, optB88-vdW and RPBE are single points on those structures. optB88-vdW is close kin to rev-vdW-DF2, so their agreement shows little. RPBE has no dispersion, so it binds large fragments too weakly, to the slab and to each other. A star marks what is adsorbed. Energies are electronic, with no zero-point energy unless they say so. PET-MAD ran with D3 dispersion. The slab is Al32Rh32, with its lowest 32 atoms held, in a cell of 1.01 nm² by 25 Å, with a dipole correction. Its k-mesh is 2×2 shifted for structures and 3×3 for energies, which are extrapolated from a Gaussian smearing of 0.2 eV. Each energy had a search for lower electronic states. rev-vdW-DF2's also tested for a magnet, and the other methods have spin only where it found one. In a bond or a structure the slab's atoms are marked (s) and the layer's (l), and z is from the slab's highest atom under the layer alone. Atoms count as bonded within 1.22 times the sum of their covalent radii plus 0.1 Å, and hollows of different stacking aren't told apart. Wavenumbers are with the slab held still, so by the reduced mass the stretch of a bond to one of its atoms is too low, by up to about half where that atom is much the lighter. The layer is held still too, so the stretch of a heavy atom's bond to one of its light atoms can be several times too low. The layer's copies are spectators, and whatever the equation names is added to them. Every structure has that same count, which stay whole on the slab but are arranged anew, and its energy is taken against the layer alone, as its own search arranged it, which needn't be the lowest way. What is added can squeeze the spectators into the rest of a small cell, which can cost more than on a wide face at this coverage. Only a metal atom that is added, bare or in a complex, may bond to spectators, and not if one of its ligands is their like. Any other bond to one counts as another species, and so as another step. Whether such a layer would form, or last at a process's temperature, isn't tested here. Each reactant and product is at its lowest found, in a cell of its own with the whole layer. But Al(CH3)3* was sought by landing the free molecule, so a lower form may lie behind a barrier. A path may pass through such a form, and the values still count from the given one.", "the_layer_alone_in_rev-vdW-DF2": {"copies_by_their_bonds": {"F to 2 Al": 6, "F to 1 Al and 1 Rh": 4, "F to 1 Al": 2}, "it_rebuilds_the_face": "It moves atoms of the slab by up to about 1.8 Å."}, "search": "The learned potential PET-MAD began 18 scans and 40 guesses with the bonds half made, tried tops in 64 further arrangements of the spectators, and refined the lowest. DFT tried 2 of its lowest paths, and a lower one may exist. Moves between sites, of the spectators too, are taken to be faster than the step.", "known_errors": ["Against 15 barriers of small molecules on Ru, Rh, Ir and NiAl, derived from measurements (three are those of functionals that match molecular beams, one of them RPBE), the mean absolute error was 0.41 eV (46% of the mean size) in rev-vdW-DF2, 0.50 (55%) in r²SCAN+rVV10, 0.35 (39%) in optB88-vdW and 0.16 (18%) in RPBE. On average rev-vdW-DF2 put the 7 from the gas 0.56 eV (77%) too low, the 5 splittings on the surface 0.29 eV (31%) too low and the 3 recombinations 0.28 eV (22%) too high. In rev-vdW-DF2, 29 differences between them of over 0.2 eV (0.87 on average) were 58% off, and 86% had the right sign. So rev-vdW-DF2 missed our pass mark (0.2 eV and 25%, with differences under 50% off and 85% right in sign). RPBE met it. Trends between faces are barely tested. No measured case had a halogen, a precursor or a large ligand, or was on Mo or a silicide.", "In all 26 whole reactions that were checked against tabulated enthalpies (of metal halides, carbonyls and RuO₄), all four methods put the way from the gaseous precursor to the film too far uphill, by a mean 1.6 to 1.9 eV a molecule (47% to 57% of the mean size). Their spread doesn't show this error, and how it's shared among the steps is unknown.", "That check is of clean faces. Among spectators only two values were checked, water's binding among O on Ru and CO's barrier to burning among O on Rh (with 0.44 of a layer, against the measured 0.5), and the mean absolute error was 0.18 eV (20% of the mean size) in rev-vdW-DF2, 0.33 (37%) in r²SCAN+rVV10, 0.18 (21%) in optB88-vdW and 0.27 (30%) in RPBE. These are too few for a pass.", "A lower arrangement may exist. A fragment that is no step's reactant has seldom had such a start.", "Of 161 random states and tops on covered faces, a search twice as long from another seed found one lower by over 0.1 eV for 29 (18%), by 1.12 eV at most, and only a higher one for 25. It found one for 1 of the 2 that had none.", "In 14 random cases with no spin in the narrower cells, VASP's r²SCAN+rVV10 gave the saddles' heights over their two ends within 0.008 eV of this program's on average (1.0% of their mean size), and 0.04 eV at worst."], "outcome": "The top is a saddle that was converged on DFT's forces, with a negative curvature along its mode. DFT relaxations from its two sides gave the structures before and after it. Those could stop at 0.05 eV/Å, so either may be a shelf and no true minimum.", "top_above_the_reactants_eV": {"covered": {"rev-vdW-DF2": 0.05, "r²SCAN+rVV10": 0.13, "optB88-vdW": -0.02, "RPBE": 0.0, "range": "0.15 eV, of values near zero (0.15 eV without RPBE)"}, "clean": {"rev-vdW-DF2": 0.0, "r²SCAN+rVV10": -0.03, "optB88-vdW": 0.03, "RPBE": 0.02}}, "top_above_the_free_molecule_eV": {"covered": {"r²SCAN+rVV10": -2.23, "optB88-vdW": -1.85, "RPBE": -0.25, "signs": "agree"}, "clean": {"rev-vdW-DF2": -1.47, "r²SCAN+rVV10": -1.7, "optB88-vdW": -1.39, "RPBE": -0.4}}, "rise_of_the_top_from_the_clean_face_eV": {"r²SCAN+rVV10": -0.54, "optB88-vdW": -0.46, "RPBE": 0.15, "signs": "differ, but only by RPBE's"}, "entrance": "PET-MAD pressed the molecule through the layer onto the slab and lifted it off in several ways, and DFT relaxed only the highest point of the lowest one or two, with the height of its centre held and springs that keep its bonds from stretching far, which can raise it. A point whose layer then moved by over 0.8 Å is passed over, so the easiest way in may be lower. It lay 4.0 Å from the slab, and at -0.28 eV against the free molecule in rev-vdW-DF2. So no clear barrier over the gas was seen, but the potential may hide one further in. The layer moved by up to 0.5 Å in that relaxation, so a point further in may lie higher.", "rates": {"about": "By transition-state theory, at kT/h over the highest in free energy of the top and the two sides, with no tunnelling, diffusion or count of equivalent paths. Where two fragments meet, a constant is per site, and is to be multiplied by both coverages. The adsorbate's atoms vibrate harmonically on a rigid slab, with imaginary modes and those under 50 cm⁻¹ raised to that, which understates the entropy of what is loosely bound. They leave out the layer's own vibrations and the entropy of its arrangements. The products apart have no energy here, so no rise to them is counted.", "°C": [200, 300, 400], "forward": {"rev-vdW-DF2_zero_point_change_to_the_top_eV": -0.01, "rev-vdW-DF2_prefactor_over_the_top_at_300_°C_per_s": "1.9e+12", "log10_rate_constant_per_s": {"rev-vdW-DF2": [11.9, 12.0, 12.0], "r²SCAN+rVV10": [11.0, 11.2, 11.4], "optB88-vdW": [12.6, 12.6, 12.5], "RPBE": [12.4, 12.4, 12.4], "range": [1.6, 1.4, 1.1], "range_without_RPBE": [1.6, 1.4, 1.1]}}, "from_the_gas": {"about": "Of an ideal gas that is trapped at every collision, and then either leaves or takes this step, on 15 sites a nm². It assumes a free way to where the path begins, which may be a ready hole in the layer, so the real chance may be orders of magnitude lower.", "collisions_per_site_and_s_at_10_Pa": [9500.0, 8600.0, 8000.0], "log10_chance_per_collision_if_the_way_in_is_free": {"rev-vdW-DF2": [0.0, 0.0, 0.0], "r²SCAN+rVV10": [0.0, 0.0, 0.0], "optB88-vdW": [0.0, 0.0, 0.0], "RPBE": [-6.3, -6.5, -6.6], "range": [6.3, 6.5, 6.6], "range_without_RPBE": [0.0, 0.0, 0.0]}}}, "in_rev-vdW-DF2": {"apart": {"Al(CH3)3*": "Al to 2 Al and 2 Rh; C to 1 Rh (×2); Al to a spectator's F (×2)", "Al(CH3)2*": "no bond to the slab; Al to a spectator's F (×2)"}, "along_the_path": {"before": {"eV_against_the_top_on_the_structures_mesh": -0.06, "parting_Al1–C6_Å": 2.32, "bonded": "Al to 2 Al and 2 Rh; C to 1 Rh (×2); Al to a spectator's F (×2)"}, "top": {"eV_against_the_top_on_the_structures_mesh": 0.0, "parting_Al1–C6_Å": 3.02, "bonded": "Al to 2 Al and 1 Rh; C to 1 Rh (×2); Al to a spectator's F (×2)"}, "after": {"eV_against_the_top_on_the_structures_mesh": -0.92, "parting_Al1–C6_Å": 3.69, "bonded": "C to 1 Rh; Al to a spectator's F (×2)"}}, "at_the_top": {"bonds_to_the_slab_Å": {"Al1–Rh(s)": [2.94], "Al1–Al(s)": [3.12, 3.13], "C6–Rh(s)": [2.21], "C10–Rh(s)": [2.38]}, "own_bonds_Å": {"Al1–C2": 1.93, "Al1–C10": 2.04}, "bader_charge_e": 1.08, "bader_charges_e": {"Al1": 2.42, "C2": -0.73, "C6": -0.28, "C10": -0.67}, "work_function_eV": {"the_layer_alone": 6.96, "with_it": 6.12}, "wavenumbers_cm-1": "94 100 130 140 168 192 258 269 271 291 384 387 411 495 534 665 670 687 705 711 731 1190 1211 1222 1363 1404 1406 1429 1435 1443 2820 2895 2943 2968 2970 3014 3016 3048 3068", "to_the_nearest_spectators_Å": ["Al1–F(l) 1.81", "Al1–F(l) 1.81", "H7–F(l) 2.15"], "structure_Å": "Al1 0.00 0.00 1.15; C2 0.06 -0.35 3.05; H3 1.07 -0.63 3.38; H4 -0.25 0.53 3.64; H5 -0.61 -1.18 3.34; C6 -1.90 -2.25 0.46; H7 -2.47 -3.17 0.60; H8 -2.44 -1.47 1.01; H9 -0.93 -2.43 0.95; C10 1.02 1.68 0.60; H11 1.78 2.43 0.31; H12 0.32 2.26 1.22; H13 1.72 1.09 1.25; Al(s) -2.20 0.80 -0.93; Al(s) 0.94 -1.46 -1.44; Rh(s) 0.28 1.06 -1.57; Rh(s) -1.61 -1.65 -1.65; F(l) -1.66 0.65 0.84; F(l) 0.96 -1.35 0.41; F(l) -4.16 -4.45 0.26"}}, "notes": ["Al(CH3)3* is bound differently on the clean face (Al to 2 Al and 2 Rh; C to 1 Rh), so the two faces' values are of unlike states.", "Al(CH3)2* is bound differently on the clean face (Al to 2 Al and 2 Rh; C to 1 Rh), so the two faces' values are of unlike states.", "On the clean face, the Al–C distance is already 2.81 Å in the minimum before the saddle, which is past what counts as a bond.", "The two faces' tops are bound in unlike ways, so their difference includes a change of path."], "doubts": ["Some of these results are doubtful; see the notes after them."], "notes_on_the_results": {"doubts": ["Al(CH3)3*, with the layer, moves an atom of the slab by about 2.26 Å, so it doesn't simply lie on the face as that was cut.", "In rev-vdW-DF2 3 of 5 starts of Al(CH3)3* didn't stay as they were. The lowest of those became Al(CH3)2* + CH3*, 0.81 eV below the given state, which may be short-lived.", "On PET-MAD 25 of 112 starts of Al(CH3)3* broke up, so it may split where it reaches the slab, as most of those starts put it in a ready hole in the layer. Its state is only the lowest that stayed whole.", "Al(CH3)2*, with the layer, moves an atom of the slab by about 2.33 Å, so it doesn't simply lie on the face as that was cut.", "In rev-vdW-DF2 1 of 4 starts of Al(CH3)2* didn't stay as they were. The lowest of those moved an atom of the surface by 2.9 Å, 0.19 eV below the given state, which may be short-lived.", "On a rigid slab the saddle has no imaginary mode, so its lowest one is left out of the rates.", "The top, with the layer, moves an atom of the slab by about 2.29 Å, so it doesn't simply lie on the face as that was cut.", "The top is taken against the reactant's rearranged layer too."]}, "run_times": ["a search for a fragment's layers with the learned potential PET-MAD (84 atoms): 1,673 s on 16 vCPUs (AMD EPYC).", "anneals by molecular dynamics, and relaxations with a learned potential, and not DFT (76 atoms): 103 s on one shared H100.", "relaxations with a learned potential, and not DFT (76 atoms): 1 s on one shared H100.", "rev-vdW-DF2 relaxation of a slab in our DFT code, 5 runs (76 atoms): 61 to 104 s each on 16 vCPUs (AMD EPYC).", "rev-vdW-DF2 single point on a slab in our DFT code, with a search for lower electronic states, 6 runs (76 to 89 atoms): 15 to 624 s each on 16 vCPUs (AMD EPYC, Intel Xeon).", "a search for a fragment's poses with the learned potential PET-MAD (77 atoms): 638 s on 16 vCPUs (Intel Xeon).", "a search for a step's saddles with the learned potential PET-MAD, 2 runs (77 to 89 atoms): 667 to 1,799 s each on 16 vCPUs (AMD EPYC).", "a search for a fragment's poses among spectators with the learned potential PET-MAD (89 atoms): 1,725 s on 16 vCPUs (AMD EPYC).", "rev-vdW-DF2 search for a saddle and its ends in our DFT code, with the learned potential PET-MAD choosing the steps (89 atoms): 986 s on 16 vCPUs (AMD EPYC).", "r²SCAN+rVV10 single point on a slab in our DFT code, with a search for lower electronic states, 3 runs (76 to 89 atoms): 99 to 427 s each on 16 vCPUs (AMD EPYC, Intel Xeon).", "optB88-vdW single point on a slab in our DFT code, with a search for lower electronic states, 3 runs (76 to 89 atoms): 29 to 63 s each on 16 vCPUs (AMD EPYC).", "RPBE single point on a slab in our DFT code, with a search for lower electronic states, 3 runs (76 to 89 atoms): 29 to 49 s each on 16 vCPUs (AMD EPYC, Intel Xeon).", "rev-vdW-DF2 force constants of an adsorbate by finite differences in our DFT code, 3 runs (89 atoms): 280 to 360 s each on 16 vCPUs (AMD EPYC)."]}